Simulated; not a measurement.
{"formula": "LaV4Fe8", "space_group": "I4/mmm", "property": "orbital make-up of the electronic states", "method": {"name": "r²SCAN, with Löwdin's projections of the states", "program": "our DFT code", "known_error": "In our tests on 61 crystals, our DFT code and VASP agreed within 0.05 eV on a centre and 1 point on a share nine times in ten, but another choice of orbitals often changes a share by 10 to 60% of itself, and typically moves a centre by 0.1 eV, or by 0.3 for an early metal's d and 0.7 for a metal's p."}, "notes": ["Our DFT code projects the states on free atoms' orbitals, made orthogonal by Löwdin's method, and our own script averages over energy, so counts and shares are approximate.", "A shell's centre is the mean energy of the middle 80% of its filled states, over all its element's atoms, and its marks are the means around their 10% and 90% points. Its count includes its share of the bonds, so a formally empty shell has one too.", "Energies are from the Fermi level, and states are counted down to −12 eV, or −17 for La 5d and V 3d. A shell may have gaps between its marks, so its centre is a mean and needn't be a level. Weight in a distant band can pull a mark far out, and the centre too.", "Densities of states are of both spins, and are converged to about 5%, except beside narrow peaks and in dips. Those at the Fermi level are averaged over about 0.1 eV, so beside a steep edge they take in its tail.", "The rest of the states lies in shells that aren't named, such as most elements' outer s, or in no orbital, as between the atoms. Most metals' empty p shells aren't projected on, so their neighbours' counts and shares take in part of that weight.", "The d shell of La is wide enough to take in part of the neighbours' states, so its weight in the filled states and at the Fermi level can be too high.", "The f shell of La is empty in the free atom, so its count is mixed in from other states, and its weight in the filled states and at the Fermi level depends much on the projection.", "The remaining notes are on the crystal's structure and ground state.", "r²SCAN puts the magnetic metals Cr, Fe and Co too low in energy beside many of their compounds, so one that has been made can seem unstable, most of all where that element is among its competing phases.", "r²SCAN can give a metal moments that are too large, or that the real one lacks, and can choose the wrong order."], "values": {"filled_shells": {"La 5d": {"electrons_per_atom": 2.7, "centre_eV": -2.5, "lower_mark_eV": -4.8, "upper_mark_eV": -0.6}, "La 4f": {"electrons_per_atom": 0.2, "centre_eV": -1.75, "lower_mark_eV": -3.7, "upper_mark_eV": -0.5}, "V 3d": {"electrons_per_atom": 3.9, "centre_eV": -2.13, "lower_mark_eV": -4.0, "upper_mark_eV": -0.6}, "Fe 3d": {"electrons_per_atom": 6.7, "centre_eV": -2.66, "lower_mark_eV": -4.3, "upper_mark_eV": -0.9}}, "states_at_the_fermi_level_per_eV_per_atom": 0.46, "mean_states_per_eV_per_atom_in_ranges_from_the_fermi_level": {"−1.5 to 0 eV": 1.02, "−0.3 to 0 eV": 0.56, "0 to 0.3 eV": 0.72, "0 to 1.5 eV": 1.21}, "shares_at_the_fermi_level_percent": {"V 3d": 39, "Fe 3d": 36, "La 5d": 6, "La 4f": 1, "the rest": 17}, "states_at_the_fermi_level_per_eV_per_atom_of_its_element": {"La 5d": 0.38, "La 4f": 0.037, "V 3d": 0.59, "Fe 3d": 0.27}}, "structure": {"cell": {"a": 8.757, "c": 4.751}, "sites": [["La", "2a", 0, 0, 0], ["V", "8i", 0.36, 0, 0], ["Fe", "8f", 0.25, 0.25, 0.25], ["Fe", "8j", 0.267, 0.5, 0]], "relaxed_in": "r²SCAN", "starting_structure": "a guess, made by putting other elements into another crystal's structure, and relaxing or resizing it with learned potentials"}, "ground_state": {"method": "r²SCAN", "program": "our DFT code", "energy_above_hull_meV_per_atom": 133, "magnetic_order": "ferrimagnetic"}, "notes_on_the_results": {"notes": ["Within 1.5 eV of the Fermi level the density of states, per eV and atom and averaged over about 0.1 eV, is highest (1.73) at −1.45 eV. Within 1.5 eV of the Fermi level it is lowest (0.45) at −0.05 eV."]}, "run_times": {"this_property": ["Our DFT code, r²SCAN single point with density of states (13 atoms, 9×9×9 k-mesh, 16×16×16 k-mesh for the density of states, spin-polarised): 82 s on 16 vCPUs (AMD EPYC)."]}}